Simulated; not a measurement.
{"formula": "Rb2NaPbBr5", "space_group": "Cmc2_1", "property": "relaxed structure and formation energy", "method": {"name": "r²SCAN+rVV10", "program": "dft"}, "notes": ["The values with spin–orbit coupling rest on a further run, with no atom moved. All the others leave it out. In our tests on four compounds of Pb, formation energies lay 0.12 eV per atom below measured enthalpies on average without the coupling, and 0.03 below with it.", "The hull is built from a list of measured and predicted phases of these elements, in the same method. Most of those were relaxed by a learned potential and then loosely by DFT, which in a few left the potential's cell as it was.", "Without spin–orbit coupling, which lowers free atoms of Tl, Pb, Bi and Po, the cohesive energy is too high.", "A label such as Rb1 counts that element's sites, in the structure's order.", "The formation energy is relative to bcc Rb, bcc Na, fcc Pb and solid Br₂.", "Our list of phases has no other structure of this formula, so none was compared.", "Without spin–orbit coupling, the gap in r²SCAN+rVV10 of a halide of Tl or Pb is typically about 10% too narrow.", "With spin–orbit coupling a gap in r²SCAN+rVV10 is usually too narrow, so it needn't be nearer the real one than the gap without."], "caution": "Some of these results are doubtful; see the notes after them.", "values": {"formation_energy_eV_per_atom": -1.625, "energy_above_hull_meV_per_atom": 28, "cohesive_energy_eV_per_atom": 3.1, "band_gap_eV": 3.34, "gap_is_direct": false, "least_direct_gap_eV": 3.43, "density_g_per_cm3": 4.29, "volume_Å3_per_atom": 34.4, "magnetic_order": "none", "formation_energy_with_spin_orbit_eV_per_atom": -1.592, "band_gap_with_spin_orbit_eV": 2.82, "least_direct_gap_with_spin_orbit_eV": 2.91, "dimensions_of_bonding": 3, "is_polar": true, "nearest_neighbours_Å": {"Na–Br": 2.73, "Pb–Br": 2.95, "Rb–Br": 3.33}, "neighbours": {"Rb1": "8 Br at 3.33 to 3.78 Å", "Rb2": "8 Br at 3.37 to 3.67 Å", "Na": "5 Br (4 at 2.73 to 3.00 and 1 at 3.48 Å) [distorted NaBr₅ trigonal bipyramid]", "Pb": "6 Br (1 at 2.95, 3 at 3.06 and 2 at 3.07 Å) [PbBr₆ octahedron, angles 83 to 97°]", "Br1": "2 Na at 2.77 Å, 1 Pb at 2.95 Å and 2 Rb at 3.67 and 3.73 Å", "Br2": "2 Pb at 3.06 Å (97° apart) and 3 Rb (1 at 3.41 and 2 at 3.52 Å)", "Br3": "2 Pb at 3.07 Å (96° apart), 1 Na at 3.48 Å and 3 Rb (1 at 3.59 and 2 at 3.78 Å)", "Br4": "1 Na at 3.00 Å, 1 Pb at 3.06 Å and 4 Rb (2 at 3.52 and 2 at 3.58 Å)", "Br5": "1 Na at 2.73 Å and 4 Rb (2 at 3.33 and 2 at 3.37 Å)"}, "lowest_mixture_of_other_formulas": [{"formula": "Rb4PbBr6", "space_group": "R-3c", "share_of_atoms": 0.524, "formation_energy_eV_per_atom": -1.75, "structure_is_from": "the Materials Project"}, {"formula": "RbPb2Br5", "space_group": "I4/mcm", "share_of_atoms": 0.254, "formation_energy_eV_per_atom": -1.324, "structure_is_from": "the Materials Project"}, {"formula": "NaBr", "space_group": "Fm-3m", "share_of_atoms": 0.222, "formation_energy_eV_per_atom": -1.8, "structure_is_from": "the Materials Project"}], "energy_above_that_mixture_meV_per_atom": 28}, "structure": {"cell": {"a": 4.575, "b": 19.364, "c": 13.978}, "sites": [["Rb", "4a", 0, 0.1041, 0], ["Rb", "4a", 0, 0.1314, 0.3857], ["Na", "4a", 0, 0.4771, 0.2261], ["Pb", "4a", 0, 0.2127, 0.6767], ["Br", "4a", 0, 0.064, 0.6307], ["Br", "4a", 0, 0.2786, 0.0313], ["Br", "4a", 0, 0.3106, 0.32], ["Br", "4a", 0, 0.3706, 0.6883], ["Br", "4a", 0, 0.4941, 0.9174]], "relaxed_in": "r²SCAN+rVV10", "before_relaxation": {"source": "a calculated one from the Alexandria database", "space_group": "Cmc2_1", "cell": {"a": 4.638, "b": 19.486, "c": 15.258}, "sites": [["Rb", "4a", 0, 0.0903, 0], ["Rb", "4a", 0, 0.1299, 0.3639], ["Na", "4a", 0, 0.4578, 0.2154], ["Pb", "4a", 0, 0.2218, 0.641], ["Br", "4a", 0, 0.0687, 0.6119], ["Br", "4a", 0, 0.2688, 0.0035], ["Br", "4a", 0, 0.3012, 0.2703], ["Br", "4a", 0, 0.3759, 0.6724], ["Br", "4a", 0, 0.4988, 0.8885]]}}, "notes_on_the_results": {"notes": ["DFT reaches this structure both by itself and after a learned potential has taken the relaxation's first steps. No distortion of lower symmetry was looked for, except any that an order of spins or orbitals brings, so the crystal may be unstable against one.", "The crystal's relaxation moved far from the starting structure.", "Through its 5 Br, Na shares edges with 2 Pb, and corners with 2 Na (Na–Br–Na 112°) and 1 Pb. Through its 6 Br, Pb shares edges with 2 Na and 2 Pb, and a corner with 1 Na. That count leaves out Rb.", "No moments survive from a start with parallel spins.", "The band gap is indirect, from a point near k = (0.28, 0.99, 0) to Γ. The least direct gap lies at the zone-boundary point k = (0, 1, 0). Here k is in the reciprocal axes of the conventional cell."], "on_the_method": {"known_error": "On compounds with a large volume per atom in our tests, it missed measured formation enthalpies by 0.06 eV per atom and volumes by 1.7% on average. Its competing phases and elements may have used any of our builds. Put on one zero, their energies agreed within 0.13 meV per atom in nine of ten, but about one magnetic run in fifty ended in another state."}}, "run_times": {"relaxation_and_ground_state": ["The learned potential PET-MAD, first guess at the structure, which DFT may not use (18 atoms): 13 s on 4 vCPUs (AMD EPYC).", "r²SCAN+rVV10 single point, 3 runs (18 atoms): from 25 s (10 k-points) to 59 s (20 k-points, spin-polarised) on 4 vCPUs (Intel Xeon), summing to 2.2 min.", "r²SCAN+rVV10 single point (18 atoms, 80 k-points): 12 s on 16 vCPUs (Intel Xeon).", "r²SCAN+rVV10 relaxation, 3 runs (18 atoms): from 11 s (10 k-points, 7 steps) to 26 s (20 k-points, 8 steps) on 16 vCPUs (Intel Xeon), summing to 53 s.", "r²SCAN+rVV10 single point with band energies, 3 runs (18 atoms, 20 k-points): from 14 s (bands at 30 k-points) to 30 s (bands at 54 k-points) on 16 vCPUs (Intel Xeon), summing to 64 s.", "r²SCAN+rVV10+SOC single point with band energies, 2 runs (18 atoms, 10 k-points): 21 s (with a search for the band edges over many further k-points) and 36 s (bands at 13 k-points) on 16 vCPUs (Intel Xeon).", "Together these used 59 vCPU-minutes."]}}